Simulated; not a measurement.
{"formula": "SrCa2Cu9", "space_group": "R-3m", "property": "Bader charges", "method": {"name": "r²SCAN, with Bader's analysis of the density", "program": "our DFT code", "known_error": "In our tests on over 100 crystals, our DFT code's and VASP's mean charges of an element differed by 0.01 e in the median, and by about 0.3 e at most, in perchlorates, where our DFT code's match a calculation with all the electrons."}, "notes": ["Sites are numbered by element in the order of the structure's list, and are given only where an element's atoms differ by 0.05 e or more.", "A Bader charge is not an oxidation state: in a salt it's usually smaller, and in an alloy it also counts how the atoms share the space.", "Our own script averages the atoms' charges, and gives any maximum of the density on a bond between two like atoms of a non-metal or metalloid to those atoms.", "Electrons between the atoms, as in an electride, count as an atom's unless the density has a maximum there."], "structure": {"cell": {"a": 5.23, "c": 24.812}, "sites": [["Sr", "3a", 0, 0, 0], ["Ca", "6c", 0, 0, 0.143], ["Cu", "3b", 0, 0, 0.5], ["Cu", "6c", 0, 0, 0.3314], ["Cu", "18h", 0.1641, 0.8359, 0.4147]], "relaxed_in": "r²SCAN", "starting_structure": "a calculated one from the Alexandria database"}, "values": {"mean_charges_e": {"Sr": 1.32, "Ca": 1.3, "Cu": -0.44}, "charges_of_unlike_sites_e": {"Cu1": -0.62, "Cu2": -0.27, "Cu3": -0.46}, "mean_basin_volumes_Å3": {"Sr": 17.4, "Ca": 13.6, "Cu": 16.8}}, "ground_state": {"method": "r²SCAN", "program": "our DFT code", "energy_above_hull_meV_per_atom": 41, "magnetic_order": "none"}, "run_times": {"this_property": ["Our DFT code, r²SCAN single point with Bader charges (12 atoms, 500 k-points): 62 s on 4 vCPUs (Intel Xeon)."]}}